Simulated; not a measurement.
{"formula": "BaWO4", "space_group": "I4_1/a", "property": "the optical frequencies, with the atoms that move in each", "method": {"name": "lattice dynamics at Γ, starting from the crystal as relaxed in HSEsol", "program": "our DFT code", "run_in": "HSEsol", "as_run": ["Our DFT code calculated the vibrations at Γ by perturbation theory in HSEsol, for the relaxed crystal. The force constants come from a coarser k-mesh than usual, and are corrected by the change that r²SCAN shows between the two."], "in_general": "The harmonic frequencies at the zone centre of the primitive cell are calculated in the ground state's own method and magnetic order, for a metal or an insulator. They leave out the longitudinal shift, anharmonicity and the rest of the zone, so they can't show that a crystal is stable. Against 15 or more crystals' measurements, r²SCAN's and HSE06's highest frequency was typically 2 or 3% off, more if soft. Our DFT code gives the force constants, or VASP the forces on displaced atoms, from which our own scripts take them. The scripts impose the crystal's symmetry and the acoustic sum rule, and find the modes."}, "notes": ["Our DFT code calculated the vibrations at Γ by perturbation theory in HSEsol, for the relaxed crystal. The force constants come from a coarser k-mesh than usual, and are corrected by the change that r²SCAN shows between the two."], "values": {"lowest_optical_vibration_at_Γ_in_cm⁻¹": 61, "highest_vibration_at_Γ_without_the_longitudinal_shift_in_cm⁻¹": 969}, "structure": {"origin_choice": 2, "cell": {"a": 5.598, "c": 12.492}, "sites": [["Ba", "4a", 0, 0.25, 0.125], ["W", "4b", 0, 0.25, 0.625], ["O", "16f", 0.1275, 0.0207, 0.7041]], "relaxed_in": "HSEsol", "starting_structure": "a calculated one from the Materials Project"}, "notes_on_the_results": {"notes": ["Optical vibrations at Γ in cm⁻¹, each with the element that has the largest share of its kinetic energy: 61 (74% W), 81 (×2, 45% W), 103 (×2, 60% Ba), 108 (×2, 46% O), 118 (63% Ba), 133 (89% Ba), 135 (×2, 61% O), 163 (100% O), 200 (×2, 90% O), 210 (100% O), 270 (90% O), 306 (×2, 88% O), 333 (99% O), 337 (100% O), 358 (96% O), 359 (×2, 93% O), 386 (98% O), 395 (100% O), 819 (×2, 88% O), 825 (89% O), 831 (×2, 87% O), 853 (87% O), 969 (100% O), 969 (100% O). In a polar crystal these are the transverse frequencies.", "Each element's frequency in cm⁻¹, if one of its atoms moved in every primitive cell, all in step, with the other atoms held, as a root mean square over sites and directions: Ba 105, W 315 and O 532. The root mean square of all the frequencies at Γ, with the three acoustic ones as zero, is 455 cm⁻¹."]}, "run_times": {"this_calculation": ["Our DFT code, HSEsol DFPT Γ-point phonons with their ground state (12 atoms, 3×3×3 k-mesh): 4.0 min on 16 vCPUs (Intel Xeon).", "Our DFT code, r²SCAN DFPT Γ-point phonons with their ground state, 2 runs (12 atoms): 40 s (3×3×3 k-mesh) and 2.3 min (4×4×4 k-mesh) on 16 vCPUs.", "Together these used 1.9 vCPU-hours."]}}